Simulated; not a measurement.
{"pair": "N–Br", "atomic_numbers": [7, 35], "series": ["Short-range repulsion between N and another atom", "Short-range repulsion between Br and another atom"], "about": "The energy of two neutral atoms as they're pushed together, over that of the separate atoms in the same method. It sets how an ion scatters and slows in plasma etching, sputtering and implantation. Each value is that of the lowest electronic state found with the nuclei at rest. A real collision can be too fast to stay in that state, and can eject electrons, and in a solid the neighbours change the last few eV.", "method": "All-electron calculations in PySCF, spin-unrestricted, with scalar relativity (spin-free X2C), Gaussian nuclei, density fitting and no spin–orbit coupling. The basis is Dyall's uncontracted all-electron triple-zeta one, to which we added even-tempered diffuse functions, and d and f functions in its gaps. It has no counterpoise correction. Of the functionals, r²SCAN is the main one, and only ωB97M-V has a term for dispersion.", "search": "At each distance r²SCAN searched the spins and the numbers of filled σ, π, δ and φ orbitals, in the like double-zeta basis, with real orbitals and the symmetry C2v. It moved one electron at a time, tried the neighbouring distances' configurations and orbitals, and tried opposite spins on the two atoms. The other methods ranked up to twelve of its configurations within 2 eV of its lowest, in that basis. Its own lowest few and each of theirs were then run in the triple-zeta basis, where each method gives its lowest. They all start from r²SCAN's orbitals, so they can miss a state that it puts higher or lacks, as where Hartree–Fock would part the two spins further, or slide into another of the same symmetry. No solution's stability was tested, so one may be a saddle point, and too high. For each free atom, up to eight within 2 eV were run in every method. A d-block atom was also run from every high-spin filling of its s and d orbitals, and of their hybrids. Under about 100 eV, Hartree–Fock then made a like search of its own for the pair, and gives the lower of its two results. MP2 and CCSD(T) weren't run on that search's states.", "correlated_methods": "CCSD(T) is unrestricted MP2 in the triple-zeta basis, plus the difference between CCSD(T) and MP2 in the double-zeta one, without its highest empty orbitals. For the pair it's the lowest over the configurations that are lowest in r²SCAN, ωB97M-V or MP2. A run with an amplitude over 0.6 has broken down, and isn't counted, for the pair or for an atom. CCSD(T) also needs the same Hartree–Fock determinant in both bases. So under 100 eV it isn't given where a jump in the difference between their MP2 correlation energies suggests otherwise, as at about 0.2% of points. MP2 and CCSD(T) correlate the outer 32 of the 42 electrons, and are given only at distances where a gap still lies between those and the rest. In MP2 tests of four heavy pairs that freeze shallow shells, that raised the repulsion by up to 4% at 20 to 110 eV, and by up to 16% at a few eV.", "formulas": "ZBL, Kr–C and Molière aren't calculations of this pair. They're the general screened Coulomb formulas that simulators of sputtering and implantation use, with the last two on Firsov's screening length, as in SDTrimSP's manual (Mutzke et al., report IPP 2019-02).", "numerical_checks": "A sample of 89 pairs was searched again, about twice as widely. Atoms with open d shells are the hardest to search, and there is one such atom in 39 of those pairs, and two in 14. Of the sample's 1845 distances, the second search was over 0.05 eV lower at 5 (at worst by 0.08 eV, for Mg–La at 2.2 Å, or 4% of its energy of 2.11 eV), and the first at 4 (at worst by 0.12 eV, for Br–Zr at 2 Å, or 7.1% of its energy of -1.67 eV). At 24 test geometries of 12 pairs, a much finer grid, exact integrals on the same density, and dropping fewer nearly dependent functions each moved r²SCAN's repulsion by at most 0.004 eV, and at most 0.7%.", "lab_check": "This sort of pair hasn't been checked against measurements, which we have only for pairs of noble gases. Pairs of noble gases missed our check against 26 curves of 14 pairs, which were fitted to the scattering of fast beams between 1954 and 1974, and mostly come from one review (Leonas, Sov. Phys. Usp. 15, 266 (1973)). At the middles of those curves, from 0.4 to 78 eV, r²SCAN's closest approach is off by a mean 5.4% (the mark was 5%, the signed mean is +3.7% and the worst 13%), CCSD(T)'s by 5.4% and the ZBL formula's by 9.7%. In its changes between pairs, of a mean 0.61 Å, r²SCAN is off by 21% (the mark was a third), with the right sign in 219 of the 222 over 0.1 Å.", "doubts": ["Some of these results are doubtful; see the notes after them."], "free_atoms_in_r²SCAN": {"N": {"spin": 3, "highest_filled_level_eV": -8.89}, "Br": {"spin": 1, "highest_filled_level_eV": -7.75}}, "energies_eV": [{"distance_Å": 0.125, "r²SCAN": 11490.7, "LDA": 11481.0, "PBE0": 11489.0, "ωB97M-V": 11491.6, "Hartree–Fock": 11495.7, "MP2": 11491.2, "CCSD(T)": 11491.4, "ZBL": 11575.9, "Kr–C": 11630.0, "Molière": 11134.5}, {"distance_Å": 0.15, "r²SCAN": 8270.6, "LDA": 8261.6, "PBE0": 8269.1, "ωB97M-V": 8271.2, "Hartree–Fock": 8274.4, "MP2": 8270.3, "CCSD(T)": 8270.4, "ZBL": 8399.7, "Kr–C": 8445.4, "Molière": 8098.7}, {"distance_Å": 0.2, "r²SCAN": 4751.0, "LDA": 4742.5, "PBE0": 4749.6, "ωB97M-V": 4751.4, "Hartree–Fock": 4754.5, "MP2": 4750.0, "CCSD(T)": 4750.2, "ZBL": 4859.5, "Kr–C": 4921.2, "Molière": 4749.3}, {"distance_Å": 0.25, "r²SCAN": 3046.1, "LDA": 3037.4, "PBE0": 3045.1, "ωB97M-V": 3046.8, "Hartree–Fock": 3051.7, "MP2": 3046.2, "CCSD(T)": 3046.6, "ZBL": 3051.5, "Kr–C": 3126.4, "Molière": 3059.6}, {"distance_Å": 0.3, "r²SCAN": 2065.1, "LDA": 2057.3, "PBE0": 2064.8, "ωB97M-V": 2066.6, "Hartree–Fock": 2073.1, "MP2": 2067.4, "CCSD(T)": 2067.8, "ZBL": 2024.3, "Kr–C": 2100.4, "Molière": 2101.5}, {"distance_Å": 0.35, "r²SCAN": 1412.8, "LDA": 1406.6, "PBE0": 1412.4, "ωB97M-V": 1413.8, "Hartree–Fock": 1418.4, "MP2": 1414.0, "CCSD(T)": 1414.1, "ZBL": 1398.3, "Kr–C": 1467.7, "Molière": 1511.0}, {"distance_Å": 0.4, "r²SCAN": 990.6, "LDA": 985.4, "PBE0": 990.3, "ωB97M-V": 991.4, "Hartree–Fock": 994.8, "MP2": 990.8, "CCSD(T)": 991.5, "ZBL": 996.9, "Kr–C": 1056.2, "Molière": 1123.4}, {"distance_Å": 0.45, "r²SCAN": 712.9, "LDA": 708.3, "PBE0": 712.6, "ωB97M-V": 713.6, "Hartree–Fock": 716.7, "MP2": 713.1, "CCSD(T)": 713.5, "ZBL": 729.1, "Kr–C": 778.0, "Molière": 856.2}, {"distance_Å": 0.5, "r²SCAN": 525.4, "LDA": 521.1, "PBE0": 525.2, "ωB97M-V": 526.0, "Hartree–Fock": 529.5, "MP2": 525.6, "CCSD(T)": 526.0, "ZBL": 544.6, "Kr–C": 584.2, "Molière": 664.9}, {"distance_Å": 0.6, "r²SCAN": 305.0, "LDA": 301.4, "PBE0": 304.9, "ωB97M-V": 305.6, "Hartree–Fock": 309.1, "MP2": 305.4, "CCSD(T)": 305.7, "ZBL": 319.5, "Kr–C": 344.9, "Molière": 417.4}, {"distance_Å": 0.7, "r²SCAN": 186.5, "LDA": 183.3, "PBE0": 186.4, "ωB97M-V": 187.1, "Hartree–Fock": 190.7, "MP2": 186.6, "CCSD(T)": 187.2, "ZBL": 197.3, "Kr–C": 213.7, "Molière": 271.8}, {"distance_Å": 0.8, "r²SCAN": 113.3, "LDA": 110.5, "PBE0": 113.2, "ωB97M-V": 113.8, "Hartree–Fock": 117.2, "MP2": 113.3, "CCSD(T)": 114.0, "ZBL": 126.6, "Kr–C": 137.6, "Molière": 181.3}, {"distance_Å": 0.9, "r²SCAN": 66.84, "LDA": 64.45, "PBE0": 66.67, "ωB97M-V": 67.15, "Hartree–Fock": 70.28, "MP2": 66.77, "CCSD(T)": 67.35, "ZBL": 83.68, "Kr–C": 91.19, "Molière": 123.1}, {"distance_Å": 1.0, "r²SCAN": 37.99, "LDA": 35.95, "PBE0": 37.86, "ωB97M-V": 38.25, "Hartree–Fock": 41.14, "MP2": 37.96, "CCSD(T)": 38.46, "ZBL": 56.63, "Kr–C": 61.89, "Molière": 84.71}, {"distance_Å": 1.1, "r²SCAN": 20.56, "LDA": 18.78, "PBE0": 20.46, "ωB97M-V": 20.79, "Hartree–Fock": 23.55, "MP2": 20.58, "CCSD(T)": 21.02, "ZBL": 39.08, "Kr–C": 42.79, "Molière": 58.89}, {"distance_Å": 1.2, "r²SCAN": 10.22, "LDA": 8.628, "PBE0": 10.14, "ωB97M-V": 10.43, "Hartree–Fock": 13.11, "MP2": 10.3, "CCSD(T)": 10.67, "ZBL": 27.43, "Kr–C": 30.03, "Molière": 41.29}, {"distance_Å": 1.3, "r²SCAN": 4.18, "LDA": 2.727, "PBE0": 4.128, "ωB97M-V": 4.39, "Hartree–Fock": 6.996, "MP2": 4.352, "CCSD(T)": 4.641, "ZBL": 19.54, "Kr–C": 21.33, "Molière": 29.15}, {"distance_Å": 1.4, "r²SCAN": 0.732, "LDA": -0.614, "PBE0": 0.704, "ωB97M-V": 0.951, "Hartree–Fock": 3.468, "MP2": 1.006, "CCSD(T)": 1.204, "ZBL": 14.11, "Kr–C": 15.29, "Molière": 20.7}, {"distance_Å": 1.5, "r²SCAN": -1.164, "LDA": -2.422, "PBE0": -1.167, "ωB97M-V": -0.927, "Hartree–Fock": 1.485, "MP2": -0.791, "CCSD(T)": -0.68, "ZBL": 10.32, "Kr–C": 11.05, "Molière": 14.78}, {"distance_Å": 1.6, "r²SCAN": -2.131, "LDA": -3.313, "PBE0": -2.107, "ωB97M-V": -1.871, "Hartree–Fock": 0.433, "MP2": -1.675, "CCSD(T)": -1.636, "ZBL": 7.629, "Kr–C": 8.038, "Molière": 10.6}], "closest_approach": {"about": "The turning point of a head-on collision with that energy in the centre-of-mass frame, by interpolating each method's energies.", "values": [{"energy_eV": 1, "distance_Å": {"r²SCAN": 1.39, "LDA": 1.344, "PBE0": 1.388, "ωB97M-V": 1.398, "Hartree–Fock": 1.536, "MP2": 1.4, "CCSD(T)": 1.408, "ZBL": 2.376, "Kr–C": 2.29, "Molière": 2.339}, "formulas'_errors_in_%_of_r²SCAN's_distance": {"ZBL": 71.0, "Kr–C": 64.8, "Molière": 68.3}, "of_the_methods_but_Hartree–Fock": {"spread_in_%_of_r²SCAN's_distance": 4.6, "against_ZBL": "all stop the atoms closer together"}}, {"energy_eV": 3, "distance_Å": {"r²SCAN": 1.328, "LDA": 1.294, "PBE0": 1.327, "ωB97M-V": 1.334, "Hartree–Fock": 1.419, "MP2": 1.334, "CCSD(T)": 1.341, "ZBL": 1.934, "Kr–C": 1.92, "Molière": 1.99}, "formulas'_errors_in_%_of_r²SCAN's_distance": {"ZBL": 45.6, "Kr–C": 44.5, "Molière": 49.8}, "of_the_methods_but_Hartree–Fock": {"spread_in_%_of_r²SCAN's_distance": 3.5, "against_ZBL": "all stop the atoms closer together"}}, {"energy_eV": 10, "distance_Å": {"r²SCAN": 1.203, "LDA": 1.183, "PBE0": 1.202, "ωB97M-V": 1.206, "Hartree–Fock": 1.244, "MP2": 1.204, "CCSD(T)": 1.209, "ZBL": 1.51, "Kr–C": 1.531, "Molière": 1.618}, "formulas'_errors_in_%_of_r²SCAN's_distance": {"ZBL": 25.6, "Kr–C": 27.3, "Molière": 34.5}, "of_the_methods_but_Hartree–Fock": {"spread_in_%_of_r²SCAN's_distance": 2.2, "against_ZBL": "all stop the atoms closer together"}}, {"energy_eV": 30, "distance_Å": {"r²SCAN": 1.04, "LDA": 1.029, "PBE0": 1.039, "ωB97M-V": 1.041, "Hartree–Fock": 1.057, "MP2": 1.04, "CCSD(T)": 1.042, "ZBL": 1.174, "Kr–C": 1.2, "Molière": 1.292}, "formulas'_errors_in_%_of_r²SCAN's_distance": {"ZBL": 12.9, "Kr–C": 15.4, "Molière": 24.2}, "of_the_methods_but_Hartree–Fock": {"spread_in_%_of_r²SCAN's_distance": 1.2, "against_ZBL": "all stop the atoms closer together"}}, {"energy_eV": 100, "distance_Å": {"r²SCAN": 0.824, "LDA": 0.819, "PBE0": 0.824, "ωB97M-V": 0.825, "Hartree–Fock": 0.832, "MP2": 0.824, "CCSD(T)": 0.825, "ZBL": 0.856, "Kr–C": 0.877, "Molière": 0.955}, "formulas'_errors_in_%_of_r²SCAN's_distance": {"ZBL": 3.9, "Kr–C": 6.4, "Molière": 15.9}, "of_the_methods_but_Hartree–Fock": {"spread_in_%_of_r²SCAN's_distance": 0.8, "against_ZBL": "all stop the atoms closer together"}}, {"energy_eV": 300, "distance_Å": {"r²SCAN": 0.603, "LDA": 0.601, "PBE0": 0.603, "ωB97M-V": 0.604, "Hartree–Fock": 0.606, "MP2": 0.603, "CCSD(T)": 0.604, "ZBL": 0.613, "Kr–C": 0.628, "Molière": 0.676}, "formulas'_errors_in_%_of_r²SCAN's_distance": {"ZBL": 1.5, "Kr–C": 4.1, "Molière": 12.1}, "of_the_methods_but_Hartree–Fock": {"spread_in_%_of_r²SCAN's_distance": 0.5, "against_ZBL": "all stop the atoms closer together"}}, {"energy_eV": 1000, "distance_Å": {"r²SCAN": 0.3986, "LDA": 0.3979, "PBE0": 0.3986, "ωB97M-V": 0.3987, "Hartree–Fock": 0.3992, "MP2": 0.3987, "CCSD(T)": 0.3987, "ZBL": 0.3995, "Kr–C": 0.4087, "Molière": 0.4209}, "formulas'_errors_in_%_of_r²SCAN's_distance": {"ZBL": 0.2, "Kr–C": 2.5, "Molière": 5.6}, "of_the_methods_but_Hartree–Fock": {"spread_in_%_of_r²SCAN's_distance": 0.2, "against_ZBL": "all stop the atoms closer together"}}, {"energy_eV": 3000, "distance_Å": {"r²SCAN": 0.2519, "LDA": 0.2515, "PBE0": 0.2518, "ωB97M-V": 0.2519, "Hartree–Fock": 0.2521, "MP2": 0.2519, "CCSD(T)": 0.2519, "ZBL": 0.252, "Kr–C": 0.2549, "Molière": 0.2524}, "formulas'_errors_in_%_of_r²SCAN's_distance": {"ZBL": 0.0, "Kr–C": 1.2, "Molière": 0.2}, "of_the_methods_but_Hartree–Fock": {"spread_in_%_of_r²SCAN's_distance": 0.2, "against_ZBL": "all stop the atoms closer together"}}]}, "momentum_transfer_cross_section": {"about": "The classical scattering integral of 1 − cos θ over the impact area, at that energy in the centre-of-mass frame, by our own quadrature. A calculated curve counts only where it's positive, so the pair's attraction is left out. The nuclear stopping is the energy that the moving atom loses to one at rest, integrated over the impact area, and so is that area times half its loss in a head-on collision. It's for the elements' mean masses, and leaves out electronic stopping.", "values": [{"energy_eV": 100, "area_Å²": {"r²SCAN": 2.52, "LDA": 2.49, "PBE0": 2.52, "ωB97M-V": 2.52, "Hartree–Fock": 2.56, "MP2": 2.52, "CCSD(T)": 2.52, "ZBL": 2.82, "Kr–C": 2.96, "Molière": 3.5}, "formulas'_errors_in_%_of_r²SCAN's_area": {"ZBL": 12.1, "Kr–C": 17.7, "Molière": 39.0}, "nuclear_stopping": {"N on Br": {"energy_in_the_laboratory_eV": 118, "eV_Å²": {"r²SCAN": 75.1, "ZBL": 84.2}}, "Br on N": {"energy_in_the_laboratory_eV": 670, "eV_Å²": {"r²SCAN": 429.0, "ZBL": 480.0}}}}, {"energy_eV": 300, "area_Å²": {"r²SCAN": 1.47, "LDA": 1.45, "PBE0": 1.47, "ωB97M-V": 1.47, "Hartree–Fock": 1.48, "MP2": 1.47, "CCSD(T)": 1.47, "ZBL": 1.5, "Kr–C": 1.58, "Molière": 1.87}, "formulas'_errors_in_%_of_r²SCAN's_area": {"ZBL": 2.6, "Kr–C": 7.9, "Molière": 27.4}, "nuclear_stopping": {"N on Br": {"energy_in_the_laboratory_eV": 353, "eV_Å²": {"r²SCAN": 131.0, "ZBL": 135.0}}, "Br on N": {"energy_in_the_laboratory_eV": 2011, "eV_Å²": {"r²SCAN": 748.0, "ZBL": 768.0}}}}, {"energy_eV": 1000, "area_Å²": {"r²SCAN": 0.669, "LDA": 0.666, "PBE0": 0.669, "ωB97M-V": 0.669, "Hartree–Fock": 0.671, "MP2": 0.669, "CCSD(T)": 0.669, "ZBL": 0.676, "Kr–C": 0.71, "Molière": 0.789}, "formulas'_errors_in_%_of_r²SCAN's_area": {"ZBL": 1.1, "Kr–C": 6.2, "Molière": 18.0}, "nuclear_stopping": {"N on Br": {"energy_in_the_laboratory_eV": 1175, "eV_Å²": {"r²SCAN": 200.0, "ZBL": 202.0}}, "Br on N": {"energy_in_the_laboratory_eV": 6705, "eV_Å²": {"r²SCAN": 1140.0, "ZBL": 1150.0}}}}, {"energy_eV": 3000, "area_Å²": {"r²SCAN": 0.292, "LDA": 0.291, "PBE0": 0.292, "ωB97M-V": 0.292, "Hartree–Fock": 0.293, "MP2": 0.292, "CCSD(T)": 0.292, "ZBL": 0.289, "Kr–C": 0.299, "Molière": 0.306}, "formulas'_errors_in_%_of_r²SCAN's_area": {"ZBL": -1.1, "Kr–C": 2.5, "Molière": 4.8}, "nuclear_stopping": {"N on Br": {"energy_in_the_laboratory_eV": 3526, "eV_Å²": {"r²SCAN": 261.0, "ZBL": 258.0}}, "Br on N": {"energy_in_the_laboratory_eV": 20114, "eV_Å²": {"r²SCAN": 1490.0, "ZBL": 1470.0}}}}]}, "electronic_states": {"about": "In r²SCAN. The screening is the energy as a share of the bare nuclei's repulsion. The spin is the excess of electrons with one spin over those with the other, or 2S. Where S² is well over S(S + 1), the determinant mixes several spin states, and its spin needn't be the true ground state's. Other methods' spins are given where their lowest configuration's differs. A dipole is positive if the second atom's end is. The next configuration's energy is over the lowest's, and is given only where one that was run lies within 1 eV. It has to differ in its numbers of σ, π, δ or φ electrons, or of doubly filled orbitals.", "values": [{"distance_Å": 0.125, "screening": 0.407, "electrons": "19 σ, 19 π, 4 δ", "spin": 2, "S²": 2.0, "highest_filled_level_eV": -3.57, "dipole_D": 0.51, "next_configuration_eV": 0.49, "starts_tried": 16}, {"distance_Å": 0.15, "screening": 0.352, "electrons": "19 σ, 19 π, 4 δ", "spin": 2, "S²": 2.0, "highest_filled_level_eV": -3.52, "dipole_D": 0.31, "spin_in_other_methods": {"LDA": 0, "ωB97M-V": 0}, "next_configuration_eV": 0.17, "starts_tried": 17}, {"distance_Å": 0.2, "screening": 0.269, "electrons": "18 σ, 20 π, 4 δ", "spin": 0, "S²": 0.0, "highest_filled_level_eV": -2.81, "dipole_D": -4.73, "spin_in_other_methods": {"Hartree–Fock": 2}, "next_configuration_eV": 0.27, "starts_tried": 19}, {"distance_Å": 0.25, "screening": 0.216, "electrons": "18 σ, 20 π, 4 δ", "spin": 0, "S²": 0.0, "highest_filled_level_eV": -3.11, "dipole_D": -3.9, "spin_in_other_methods": {"Hartree–Fock": 2}, "next_configuration_eV": 0.51, "starts_tried": 18}, {"distance_Å": 0.3, "screening": 0.176, "electrons": "20 σ, 18 π, 4 δ", "spin": 2, "S²": 2.38, "highest_filled_level_eV": -3.66, "dipole_D": -0.32, "spin_in_other_methods": {"Hartree–Fock": 4, "MP2": 4}, "next_configuration_eV": 0.18, "starts_tried": 22}, {"distance_Å": 0.35, "screening": 0.14, "electrons": "20 σ, 18 π, 4 δ", "spin": 2, "S²": 2.2, "highest_filled_level_eV": -4.09, "dipole_D": 0.21, "spin_in_other_methods": {"Hartree–Fock": 4}, "next_configuration_eV": 0.46, "starts_tried": 21}, {"distance_Å": 0.4, "screening": 0.112, "electrons": "20 σ, 18 π, 4 δ", "spin": 4, "S²": 6.0, "highest_filled_level_eV": -3.4, "dipole_D": -0.25, "spin_in_other_methods": {"LDA": 2, "ωB97M-V": 2}, "next_configuration_eV": 0.05, "starts_tried": 22}, {"distance_Å": 0.45, "screening": 0.0909, "electrons": "19 σ, 19 π, 4 δ", "spin": 2, "S²": 2.0, "highest_filled_level_eV": -3.61, "dipole_D": 0.09, "next_configuration_eV": 0.09, "starts_tried": 20}, {"distance_Å": 0.5, "screening": 0.0745, "electrons": "18 σ, 20 π, 4 δ", "spin": 0, "S²": 0.0, "highest_filled_level_eV": -2.92, "dipole_D": -5.52, "spin_in_other_methods": {"Hartree–Fock": 2}, "next_configuration_eV": 0.45, "starts_tried": 12}, {"distance_Å": 0.6, "screening": 0.0519, "electrons": "19 σ, 19 π, 4 δ", "spin": 2, "S²": 2.0, "highest_filled_level_eV": -3.37, "dipole_D": -2.71, "spin_in_other_methods": {"LDA": 0, "ωB97M-V": 0, "CCSD(T)": 0}, "next_configuration_eV": 0.14, "starts_tried": 17}, {"distance_Å": 0.7, "screening": 0.037, "electrons": "20 σ, 18 π, 4 δ", "spin": 2, "S²": 2.01, "highest_filled_level_eV": -3.88, "dipole_D": -1.02, "next_configuration_eV": 0.85, "starts_tried": 13}, {"distance_Å": 0.8, "screening": 0.0257, "electrons": "20 σ, 18 π, 4 δ", "spin": 2, "S²": 2.01, "highest_filled_level_eV": -4.34, "dipole_D": -0.26, "starts_tried": 11}, {"distance_Å": 0.9, "screening": 0.0171, "electrons": "20 σ, 18 π, 4 δ", "spin": 2, "S²": 2.01, "highest_filled_level_eV": -4.25, "dipole_D": 0.39, "starts_tried": 9}, {"distance_Å": 1.0, "screening": 0.0108, "electrons": "20 σ, 18 π, 4 δ", "spin": 2, "S²": 2.01, "highest_filled_level_eV": -4.37, "dipole_D": 0.98, "starts_tried": 8}, {"distance_Å": 1.1, "screening": 0.00641, "electrons": "20 σ, 18 π, 4 δ", "spin": 2, "S²": 2.01, "highest_filled_level_eV": -4.6, "dipole_D": 1.49, "starts_tried": 8}, {"distance_Å": 1.2, "screening": 0.00348, "electrons": "20 σ, 18 π, 4 δ", "spin": 2, "S²": 2.01, "highest_filled_level_eV": -4.88, "dipole_D": 1.86, "starts_tried": 8}, {"distance_Å": 1.3, "screening": 0.00154, "electrons": "20 σ, 18 π, 4 δ", "spin": 2, "S²": 2.01, "highest_filled_level_eV": -5.21, "dipole_D": 2.07, "starts_tried": 8}, {"distance_Å": 1.4, "screening": 0.00029, "electrons": "20 σ, 18 π, 4 δ", "spin": 2, "S²": 2.01, "highest_filled_level_eV": -5.58, "dipole_D": 2.11, "starts_tried": 8}, {"distance_Å": 1.5, "screening": -0.000495, "electrons": "20 σ, 18 π, 4 δ", "spin": 2, "S²": 2.01, "highest_filled_level_eV": -5.96, "dipole_D": 2.02, "starts_tried": 8}, {"distance_Å": 1.6, "screening": -0.000966, "electrons": "20 σ, 18 π, 4 δ", "spin": 2, "S²": 2.01, "highest_filled_level_eV": -6.34, "dipole_D": 1.82, "starts_tried": 8}]}, "convergence_with_the_basis": [{"distance_Å": 0.25, "r²SCAN_eV": {"double_zeta": 3067.2, "triple_zeta": 3046.1, "quadruple_zeta": 3045.0}, "triple_over_quadruple_in_%": 0.0}, {"distance_Å": 0.6, "r²SCAN_eV": {"double_zeta": 308.0, "triple_zeta": 305.0, "quadruple_zeta": 304.6}, "triple_over_quadruple_in_%": 0.1}, {"distance_Å": 1.0, "r²SCAN_eV": {"double_zeta": 38.57, "triple_zeta": 37.99, "quadruple_zeta": 37.91}, "triple_over_quadruple_in_%": 0.2}, {"distance_Å": 1.3, "r²SCAN_eV": {"double_zeta": 4.379, "triple_zeta": 4.18, "quadruple_zeta": 4.157}, "triple_over_quadruple_in_%": 0.5}], "against_VASP": {"about": "How close VASP's PAW files can come. These are other runs than those above: r²SCAN without spin and with Fermi smearing of 0.3 eV, for the pair and its atoms, so that both codes treat spin and occupations alike. The values are free energies. VASP had its PBE-made files, a cubic box of 11 Å and the stated cutoff. Its error is against PySCF with all electrons, and includes those of its frozen cores, its overlapping spheres, its cutoff and its box, and that of PySCF's basis. The box's reached 3.5% in tests with Cs, at 3 eV. VASP's error is given as a percentage only where the all-electron repulsion is over 3 eV. A null is a run that didn't converge or finish, as VASP's may not where its spheres overlap far.", "values": [{"distance_Å": 0.7, "all_electrons_eV": 184.1, "VASP_eV": {"N and Br at 400 eV": 165.3, "N_h_GW and Br_GW at 900 eV": 164.0}, "error_in_%": {"N and Br at 400 eV": -10.2, "N_h_GW and Br_GW at 900 eV": -10.9}}, {"distance_Å": 0.8, "all_electrons_eV": 111.0, "VASP_eV": {"N and Br at 400 eV": 101.8, "N_h_GW and Br_GW at 900 eV": 101.2}, "error_in_%": {"N and Br at 400 eV": -8.3, "N_h_GW and Br_GW at 900 eV": -8.8}}, {"distance_Å": 0.9, "all_electrons_eV": 64.43, "VASP_eV": {"N and Br at 400 eV": 60.48, "N_h_GW and Br_GW at 900 eV": 60.25}, "error_in_%": {"N and Br at 400 eV": -6.1, "N_h_GW and Br_GW at 900 eV": -6.5}}, {"distance_Å": 1.0, "all_electrons_eV": 35.58, "VASP_eV": {"N and Br at 400 eV": 34.14, "N_h_GW and Br_GW at 900 eV": 33.96}, "error_in_%": {"N and Br at 400 eV": -4.0, "N_h_GW and Br_GW at 900 eV": -4.5}}, {"distance_Å": 1.1, "all_electrons_eV": 18.15, "VASP_eV": {"N and Br at 400 eV": 17.71, "N_h_GW and Br_GW at 900 eV": 17.55}, "error_in_%": {"N and Br at 400 eV": -2.4, "N_h_GW and Br_GW at 900 eV": -3.3}}, {"distance_Å": 1.2, "all_electrons_eV": 7.831, "VASP_eV": {"N and Br at 400 eV": 7.738, "N_h_GW and Br_GW at 900 eV": 7.615}, "error_in_%": {"N and Br at 400 eV": -1.2, "N_h_GW and Br_GW at 900 eV": -2.7}}, {"distance_Å": 1.3, "all_electrons_eV": 1.839, "VASP_eV": {"N and Br at 400 eV": 1.864, "N_h_GW and Br_GW at 900 eV": 1.772}}, {"distance_Å": 1.4, "all_electrons_eV": -1.536, "VASP_eV": {"N and Br at 400 eV": -1.484, "N_h_GW and Br_GW at 900 eV": -1.559}}, {"distance_Å": 1.5, "all_electrons_eV": -3.34, "VASP_eV": {"N and Br at 400 eV": -3.298, "N_h_GW and Br_GW at 900 eV": -3.355}}, {"distance_Å": 1.6, "all_electrons_eV": -4.201, "VASP_eV": {"N and Br at 400 eV": -4.18, "N_h_GW and Br_GW at 900 eV": -4.217}}, {"distance_Å": 1.8, "all_electrons_eV": -4.463, "VASP_eV": {"N and Br at 400 eV": -4.464, "N_h_GW and Br_GW at 900 eV": -4.479}}, {"distance_Å": 2.0, "all_electrons_eV": -3.891, "VASP_eV": {"N and Br at 400 eV": -3.894, "N_h_GW and Br_GW at 900 eV": -3.9}}]}, "notes_on_the_results": {"doubts": ["At 0.3, 0.35 Å a coupled-cluster amplitude is over 0.25, so one determinant describes the pair poorly, and MP2 and CCSD(T) are less sure there."]}, "run_times": ["a free atom's levels in PySCF, in r²SCAN and then Hartree–Fock, to choose its frozen core, 2 runs (1 atoms): 2 to 5 s each on 16 vCPUs (AMD EPYC).", "all-electron runs of a free atom in PySCF: a search of its configurations in r²SCAN, and then LDA, PBE0, ωB97M-V, Hartree–Fock, MP2 and CCSD(T), 2 runs (1 atoms): 9 to 24 s each on 16 vCPUs (AMD EPYC).", "all-electron runs of the pair at each distance in PySCF: a search of its configurations in r²SCAN, and then LDA, PBE0, ωB97M-V, Hartree–Fock, MP2 and CCSD(T) (2 atoms): 2,357 s on 16 vCPUs (AMD EPYC).", "a search of the pair's configurations, in all-electron Hartree–Fock in PySCF (2 atoms): 84 s on 16 vCPUs (Intel Xeon).", "all-electron r²SCAN single points without spin in PySCF, of the pair and its atoms (2 atoms): 28 s on 16 vCPUs (AMD EPYC)."]}